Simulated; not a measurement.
{"formula": "Sr2MnSbO6", "space_group": "I4/m", "property": "band gap", "method": {"name": "HSE06, without phonons or spin–orbit coupling, but for the values that name the coupling", "program": "dft", "known_error": "In our tests on 44 magnetic insulators of 3d metals, HSE06 missed the measured gap, mostly an edge of absorption, by 0.7 eV on average, and was usually too wide."}, "notes": ["The least direct gap is taken within one spin.", "That is with the moments along c, and is only an estimate, since a magnet's band edges may be other states in the two methods.", "Coordinates of k are in the reciprocal axes of the conventional cell.", "The remaining notes are on the crystal's structure and ground state.", "r²SCAN+U can choose the wrong magnetic order, or give one to a crystal that really has none."], "values": {"band_gap_eV": 2.01, "gap_type": "indirect", "valence_top_at": "Γ", "conduction_bottom_at": "zone-boundary point k = (0.5, 0.5, 0.5)", "least_direct_gap_eV": 2.82, "least_direct_gap_at": "zone-boundary point k = (0.5, 0.5, 0.5)", "band_gap_with_spin_orbit_eV": 2.01, "sizes_of_the_largest_moments_within_atomic_spheres_μB": {"Mn": 3.33}}, "structure": {"cell": {"a": 5.459, "c": 8.385}, "sites": [["Sr", "4d", 0, 0.5, 0.25], ["Mn", "2a", 0, 0, 0], ["Sb", "2b", 0, 0, 0.5], ["O", "4e", 0, 0, 0.2665], ["O", "8h", 0.1999, 0.2915, 0]], "relaxed_in": "r²SCAN+U (U = 1.7 eV on Mn)", "starting_structure": "a calculated one from the Open Quantum Materials Database"}, "ground_state": {"method": "r²SCAN+U", "program": "dft", "energy_above_hull_meV_per_atom": 0, "band_gap_eV": 0.81, "band_gap_with_spin_orbit_eV": 0.81, "magnetic_order": "ferromagnetic"}, "notes_on_the_results": {"notes": ["Both edges belong to the majority spin.", "Spin–orbit coupling doesn't change the gap in r²SCAN+U on this structure, and so is taken not to change HSE06's.", "The remaining notes are on the crystal's structure and ground state.", "The crystal's relaxation began in space group P-1 with 10 atoms in the primitive cell, and ended within 0.03 Å of the higher symmetry of space group I4/m.", "The gap depends on the magnetic order: on the k-points of the final runs in r²SCAN+U, an order with opposed spins at +8.2 meV per Mn has a gap about 0.6 eV wider than the given order's."]}, "run_times": {"this_property": ["HSE06 single point with band energies (10 atoms, 4×4×4 k-mesh, bands at 1 k-point, spin-polarised): 25 s on 16 vCPUs (AMD EPYC)."]}}